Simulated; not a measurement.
{"formula": "HfNbCN", "space_group": "R3m", "property": "orbital make-up of the electronic states", "method": {"name": "r²SCAN, with Löwdin's projections of the states", "program": "our DFT code", "known_error": "In our tests on 61 crystals, our DFT code and VASP agreed within 0.05 eV on a centre and 1 point on a share nine times in ten, but another choice of orbitals often changes a share by 10 to 60% of itself, and typically moves a centre by 0.1 eV, or by 0.3 for an early metal's d and 0.7 for a metal's p."}, "notes": ["Our DFT code projects the states on free atoms' orbitals, made orthogonal by Löwdin's method, and our own script averages over energy, so counts and shares are approximate.", "A shell's centre is the mean energy of the middle 80% of its filled states, over all its element's atoms, and its marks are the means around their 10% and 90% points. Its count includes its share of the bonds, so a formally empty shell has one too.", "What a shell has below the lowest energy that is counted, as in the 2s bands of N, O and F, is left out, so its count can be short.", "Energies are from the Fermi level, and states are counted down to −12 eV. A shell may have gaps between its marks, so its centre is a mean and needn't be a level. Weight in a distant band can pull a mark far out, and the centre too.", "Densities of states are of both spins, and are converged to about 5%, except beside narrow peaks and in dips. Those at the Fermi level are averaged over about 0.1 eV, so beside a steep edge they take in its tail.", "The rest of the states lies in shells that aren't named, such as most elements' outer s, or in no orbital, as between the atoms. Most metals' empty p shells aren't projected on, so their neighbours' counts and shares take in part of that weight.", "These states are calculated without spin–orbit coupling, which would split Hf 5d."], "values": {"filled_shells": {"Hf 5d": {"electrons_per_atom": 2.5, "centre_eV": -4.6, "lower_mark_eV": -8.5, "upper_mark_eV": -1.2}, "Nb 4d": {"electrons_per_atom": 3.6, "centre_eV": -4.1, "lower_mark_eV": -7.7, "upper_mark_eV": -0.5}, "C 2p": {"electrons_per_atom": 3.3, "centre_eV": -4.33, "lower_mark_eV": -6.3, "upper_mark_eV": -2.4}, "N 2p": {"electrons_per_atom": 4.1, "centre_eV": -5.37, "lower_mark_eV": -6.9, "upper_mark_eV": -2.7}}, "states_at_the_fermi_level_per_eV_per_atom": 0.33, "mean_states_per_eV_per_atom_in_ranges_from_the_fermi_level": {"−1.5 to 0 eV": 0.26, "−0.3 to 0 eV": 0.31, "0 to 0.3 eV": 0.32, "0 to 1.5 eV": 0.35}, "shares_at_the_fermi_level_percent": {"Nb 4d": 61, "Hf 5d": 17, "N 2p": 11, "C 2p": 9, "the rest": 3}, "states_at_the_fermi_level_per_eV_per_atom_of_its_element": {"Hf 5d": 0.22, "Nb 4d": 0.81, "C 2p": 0.12, "N 2p": 0.14}}, "structure": {"cell": {"a": 3.186, "c": 15.716}, "sites": [["Hf", "3a", 0, 0, 0], ["Nb", "3a", 0, 0, 0.4947], ["C", "3a", 0, 0, 0.7489], ["N", "3a", 0, 0, 0.2478]], "relaxed_in": "r²SCAN", "starting_structure": "a calculated one from the Materials Project"}, "ground_state": {"method": "r²SCAN", "program": "our DFT code", "energy_above_hull_meV_per_atom": 51, "magnetic_order": "none"}, "notes_on_the_results": {"notes": ["Within 1.5 eV of the Fermi level the density of states, per eV and atom and averaged over about 0.1 eV, is highest (0.44) at the upper end of that range. Within 1.5 eV of the Fermi level it is lowest (0.16) at the lower end of that range."]}, "run_times": {"this_property": ["Our DFT code, r²SCAN single point with density of states (4 atoms, 13×13×13 k-mesh, 24×24×24 k-mesh for the density of states): 17 s on 16 vCPUs (AMD EPYC)."]}}